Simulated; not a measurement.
{"formula": "BaAg2PdF6", "space_group": "C2/m", "property": "relaxed structure and formation energy", "method": {"name": "r²SCAN", "program": "dft", "known_error": "On oxides and halides in our tests, it missed measured formation enthalpies by 0.07 eV per atom and volumes by 1% on average. Its competing phases and elements may have used any of our builds. Put on one zero, their energies agreed within 0.13 meV per atom in nine of ten, but about one magnetic run in fifty ended in another state."}, "notes": ["A learned potential took the relaxation's first steps, and DFT finished it. No distortion of lower symmetry was looked for, except any that an order of spins or orbitals brings, so the crystal may be unstable against one.", "The hull is built from a list of measured and predicted phases of these elements, in the same method. Most of those were relaxed by a learned potential and then loosely by DFT, which in a few left the potential's cell as it was.", "In our tests the cohesive energies of 22 transition metals missed by 0.4 eV per atom on average, and a compound carries its elements' errors in proportion.", "A label such as F1 counts that element's sites, in the structure's order.", "Our list of phases has no other structure of this formula, so none was compared.", "r²SCAN puts Cu's and Ag's filled d levels too high, so such a compound's gap is typically 1 to 2 eV too narrow, and can close."], "structure": {"cell": {"a": 9.145, "b": 5.772, "c": 6.689, "beta": 114.13}, "sites": [["Ag", "4i", 0.213, 0, 0.6998], ["Ba", "2a", 0, 0, 0], ["Pd", "2d", 0, 0.5, 0.5], ["F", "4e", 0.25, 0.25, 0], ["F", "8j", 0.0815, 0.2552, 0.3659]], "relaxed_in": "r²SCAN", "before_relaxation": {"source": "a calculated one from the Alexandria database", "space_group": "C2/m", "cell": {"a": 9.519, "b": 5.888, "c": 6.679, "beta": 113.65}, "sites": [["Ag", "4i", 0.2186, 0, 0.7033], ["Ba", "2a", 0, 0, 0], ["Pd", "2d", 0, 0.5, 0.5], ["F", "4e", 0.25, 0.25, 0], ["F", "8j", 0.0833, 0.2564, 0.3669]]}}, "values": {"formation_energy_eV_per_atom": -2.091, "energy_above_hull_meV_per_atom": 66, "cohesive_energy_eV_per_atom": 3.81, "band_gap_eV": 1.51, "gap_is_direct": false, "least_direct_gap_eV": 1.76, "density_g_per_cm3": 5.91, "volume_Å3_per_atom": 16.11, "magnetic_order": "none", "dimensions_of_bonding": 3, "is_polar": false, "nearest_neighbours_Å": {"Pd–F": 1.98, "Ag–F": 2.38, "Ba–F": 2.69}, "neighbours": {"Ag": "6 F (2 at 2.38 and 4 at 2.53 Å) [distorted AgF₆ trigonal prism; 2 more F at 2.94 Å]", "Ba": "8 F (4 at 2.69 and 4 at 2.70 Å) [BaF₈ cube]", "Pd": "4 F at 1.98 Å [PdF₄ square]", "F1": "2 Ag at 2.38 Å (180° apart) and 2 Ba at 2.70 Å", "F2": "1 Pd at 1.98 Å, 2 Ag at 2.53 Å and 1 Ba at 2.69 Å"}, "shortest_distances_of_other_pairs_Å": {"Ag–Ba": 3.32, "Ag–Pd": 3.4, "Ag–Ag": 3.72}, "lowest_mixture_of_other_formulas": [{"formula": "Ba2PdF6", "space_group": "Cmce", "share_of_atoms": 0.45, "formation_energy_eV_per_atom": -3.277, "structure_is_from": "the Materials Project"}, {"formula": "Ag2PdF4", "space_group": "P2_1/c", "share_of_atoms": 0.35, "formation_energy_eV_per_atom": -1.288, "structure_is_by_analogy": true}, {"formula": "AgF", "space_group": "P6_3/mmc", "share_of_atoms": 0.2, "formation_energy_eV_per_atom": -1.159, "structure_is_from": "our own calculations"}], "energy_above_that_mixture_meV_per_atom": 66}, "notes_on_the_results": {"notes": ["Through its 6 F, Ag shares edges with 2 Ag, 4 Ba and 1 Pd, and corners with 2 Ag (Ag–F–Ag 180°) and 2 Pd. Through its 8 F, Ba shares edges with 8 Ag, and corners with 4 Ba and 4 Pd. Through its 4 F, Pd shares edges with 2 Ag, and corners with 4 Ag and 4 Ba.", "The formation energy is relative to fcc Ag, bcc Ba, fcc Pd (ferromagnetic in r²SCAN, unlike the real metal; the moments lower that metal by about 10 meV per Pd atom) and F₂ molecules.", "The AgF in the mixture lies 20 meV per atom below a measured form, which is in space group Fm-3m (COD 9008598).", "No moments survive from a start with parallel spins.", "The band gap is indirect, from the zone-boundary point k = (0, 0, 0.5) to a point near k = (0.04, 0.52, −0.5). The least direct gap lies at Γ. Here k is in the reciprocal axes of the conventional cell."]}, "run_times": {"relaxation_and_ground_state": ["The learned potential PET-MAD, first guess at the structure, which DFT may not use (10 atoms): 17 s on 4 vCPUs (AMD EPYC).", "r²SCAN single point, 2 runs (10 atoms): 18 s (60 k-points, spin-polarised) and 19 s (245 k-points) on 4 vCPUs (AMD EPYC).", "r²SCAN relaxation (10 atoms, 60 k-points, 6 steps): 17 s on 4 vCPUs (AMD EPYC).", "r²SCAN single point with band energies, 3 runs (10 atoms, 60 k-points): from 14 s (bands at 30 k-points) to 25 s (bands at 117 k-points) on 4 vCPUs (AMD EPYC), summing to 54 s.", "Together these used 8.3 vCPU-minutes."]}}